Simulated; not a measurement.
{"formula": "MgTa2N4", "space_group": "Cmcm", "property": "band gap under pressure", "method": {"name": "r²SCAN, from cells of slightly less and more volume with the shape and atoms relaxed, at 0 K", "program": "dft", "known_error": "In our tests of r²SCAN on nine mostly stiff crystals without moments, the gap's dE/d ln V was on average 1.0 eV from the measured one and its dE/dP 7 meV per GPa, though a soft crystal's error per GPa can be many times that."}, "notes": ["The slopes leave out spin–orbit coupling, which can change them."], "structure": {"cell": {"a": 3.017, "b": 9.892, "c": 10.418}, "sites": [["Mg", "4c", 0, 0.1127, 0.25], ["Ta", "8f", 0, 0.3682, 0.0811], ["N", "4a", 0, 0, 0], ["N", "4c", 0, 0.4583, 0.25], ["N", "8f", 0, 0.2631, 0.6142]], "relaxed_in": "r²SCAN", "starting_structure": "a calculated one from the Alexandria database"}, "values": {"gap_slope_with_pressure_meV_per_GPa": -15.1, "gap_slope_with_log_volume_eV": 3.26, "least_direct_gap_slope_with_log_volume_eV": 2.63, "hydrostatic_bulk_modulus_GPa": 217}, "ground_state": {"method": "r²SCAN", "program": "dft", "energy_above_hull_meV_per_atom": 89, "band_gap_eV": 0.78, "band_gap_with_spin_orbit_eV": 0.78, "magnetic_order": "none"}, "notes_on_the_results": {"notes": ["With 2% less and more volume (steps of 0.02 in ln V), and the shape and atoms relaxed, the pressure changes by +4.53 and −4.14 GPa, which is a bulk modulus of 217 GPa. Each 1% of volume changes a by 0.26%, b by 0.32% and c by 0.42%.", "The r²SCAN gap changes by −65 meV when squeezed and by +66 meV when stretched, so dE/d ln V is 3.26 eV and dE/dP is −15.1 meV per GPa.", "The least direct gap changes by −52 meV when squeezed and by +53 meV when stretched, so its dE/d ln V is 2.63 eV and its dE/dP is −12.1 meV per GPa.", "The remaining notes are on the crystal's structure and ground state.", "At its size, the gap in r²SCAN is typically 20 to 40% too narrow, by our tests, and can be under half the real one."]}, "run_times": {"this_property": ["r²SCAN relaxation in a fixed cell, 6 runs (14 atoms, 240 k-points): from 8 s (3 steps) to 17 s (5 steps) on 16 vCPUs (AMD EPYC), summing to 70 s.", "r²SCAN single point with band energies, 3 runs (14 atoms, 180 k-points, bands at 60 k-points): 15 to 17 s each on 4 vCPUs (AMD EPYC), summing to 48 s.", "Together these used 22 vCPU-minutes."]}}